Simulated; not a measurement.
{"formula": "Cr3AlB4", "space_group": "Pmmm", "property": "Bader charges", "method": {"name": "r²SCAN, with Bader's analysis of the density", "program": "our DFT code", "known_error": "In our tests on over 100 crystals, our DFT code's and VASP's mean charges of an element differed by 0.01 e in the median, and by about 0.3 e at most, in perchlorates, where our DFT code's match a calculation with all the electrons."}, "notes": ["Sites are numbered by element in the order of the structure's list, and are given only where an element's atoms differ by 0.05 e or more.", "A Bader charge is not an oxidation state: in a salt it's usually smaller, and in an alloy it also counts how the atoms share the space.", "Our own script averages the atoms' charges, and gives any maximum of the density on a bond between two like atoms of a non-metal or metalloid to those atoms.", "Electrons between the atoms, as in an electride, count as an atom's unless the density has a maximum there.", "The remaining notes are on the crystal's structure and ground state.", "r²SCAN can give a metal moments that are too large, or that the real one lacks, and can choose the wrong order."], "caution": "The crystal's structure or ground state is in some doubt; see the notes after the results.", "structure": {"cell": {"a": 2.971, "b": 2.923, "c": 8.041}, "sites": [["Cr", "1a", 0, 0, 0], ["Cr", "2r", 0, 0.5, 0.2988], ["Al", "1d", 0.5, 0, 0.5], ["B", "2s", 0.5, 0, 0.2226], ["B", "2t", 0.5, 0.5, 0.1074]], "relaxed_in": "r²SCAN", "starting_structure": "a measured one from the Crystallography Open Database"}, "values": {"mean_charges_e": {"Cr": 0.64, "Al": 1.63, "B": -0.88}, "charges_of_unlike_sites_e": {"Cr1": 1.11, "Cr2": 0.4, "B1": -1.14, "B2": -0.63}, "mean_basin_volumes_Å3": {"Cr": 9.8, "Al": 7.0, "B": 8.3}}, "ground_state": {"method": "r²SCAN", "program": "our DFT code", "energy_above_hull_meV_per_atom": 0, "magnetic_order": "antiferromagnetic", "kind_of_order_is_decided_in_this_method": false}, "notes_on_the_results": {"notes": ["The remaining notes are on the crystal's structure and ground state.", "The magnetic order is undecided, since the lowest states are too close to rank with confidence.", "In its magnetic order, a distortion shifts atoms by up to 0.02 Å, which is averaged out in the structure that is given."]}, "run_times": {"this_property": ["Our DFT code, r²SCAN single point with Bader charges (16 atoms, 720 k-points, spin-polarised): 1.8 min on 16 vCPUs (AMD EPYC)."]}}